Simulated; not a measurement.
{"material": "amorphous Al₀.₆Hf₀.₄O₁.₀₃N₀.₄₄ on GaN", "family": "amorphous insulators on GaN and silicon carbide", "design": {"channel": "GaN", "host": "Al", "guest": "Hf", "share": 0.4, "nitrogen": 0.3}, "what": "one periodic stack of amorphous Al₀.₆Hf₀.₄O₁.₀₃N₀.₄₄ and GaN(0001), with two interfaces", "formula": "Al30Ga120Hf20H18N144O58", "method": "Quenched from the melt with the learned potential PET-MAD, and partly relaxed in r²SCAN with the channel's inner planes held. The barriers use this stack's line-up, HSE06 edges for the channel, and dielectric-dependent PBE0 edges for the vibrating glass. The channel is two mirrored halves, whose backs are capped with hydrogen and face each other across a gap.", "check_against_measurements": {"summary": "Barriers for holes were compared with 18 photoemission values from three groups, mostly of simple oxides on GaN. A change of insulator within one group's values was 0.63 eV off, against 1.03 eV for predicting no change, but among the metal oxides alone it was hardly better than predicting no change. Barriers for electrons failed the same check (1.6 eV off, no better than no change), and oxynitrides, the interface's own dipole and the other properties are unchecked.", "properties": {"barrier for holes": {"bar": "missed, with an error in a change of 0.63 eV, where 0.5 was allowed and predicting no change gives 1.03", "least_change_taken_as_resolved": "0.65 eV"}}, "failed": {"barrier for electrons": "an error in a change of 1.63 eV, against a bar of 0.50 and 1.60 for predicting no change"}}, "known_limit": "Against 12 measured cases on GaN and SiC, ten of this method's conduction edges were within about 0.8 eV, as often high as low. MgO's was about 3 eV too low, and that of an oxide of Al and Ti 1.5 eV too high. So a change in the barrier for electrons between insulators was no better than predicting none.", "caveats": ["By our own rule, a cell is partly crystallised if its cations' strongest Bragg peak is over half a perfect crystal's. Glassy ones have 0.15 to 0.4 of it, and some lie between.", "The hybrid's gaps of these glasses can miss those of real films by about 2 eV either way. Silica's is 9.9 eV against a measured 8.9 (Afanas'ev and Stesmans, 2000), and MgO's barriers on GaN are 2.3 eV for holes and 0.1 for electrons, against a measured 1.2 and 2.8 (Supardan and colleagues, 2019)."], "against_photoemission": "This very pair wasn't compared. In the check's Al₂O₃ on GaN, the insulator's conduction edge over the channel's valence edge is 0.13 eV above the median of 3 series of measurements (whose values span 0.8 eV), and the barrier for holes is within 0.1 eV of the median of 2 series of measurements (whose values span 0.8 eV). In the check's Al₀.₆₄Ti₀.₃₆O₁.₆₈ on GaN, the insulator's conduction edge over the channel's valence edge is 1.55 eV above one group's measured value, and the barrier for holes is 0.66 eV above one group's measured value. Nitrogen moves the valence edge, and this design may miss by another amount.", "quench_ps": 13.8, "partly_crystallised": false, "strongest_bragg_peak_of_the_cations": 0.199, "barriers_ev": {"electrons": 1.752, "holes": 0.122}, "r2scan_gap_at_one_k_point_ev": 1.372, "largest_force_left_ev_angstrom": 0.103, "structure_from_learned_potential": {"lattice_angstrom": [[9.567, 5.524, 0.0], [-9.567, 5.524, 0.0], [0.0, 0.0, 45.788]], "sites_fractional": [["Ga", 0.0072, 0.5067, 0.6159], ["Ga", 0.1693, 0.8385, 0.6146], ["Ga", 0.997, 0.9983, 0.6109], ["Ga", 0.1676, 0.3338, 0.6049], ["Ga", 0.337, 0.6757, 0.6132], ["Ga", 0.333, 0.1703, 0.6105], ["Ga", 0.5043, 0.5009, 0.6115], ["Ga", 0.6668, 0.8351, 0.6131], ["Ga", 0.4976, 0.9998, 0.6116], ["Ga", 0.6668, 0.3353, 0.612], ["Ga", 0.8363, 0.6709, 0.6137], ["Ga", 0.8306, 0.169, 0.6135], ["N", 0.1699, 0.6715, 0.5994], ["N", 0.333, 0.0023, 0.598], ["N", 0.1621, 0.1658, 0.5965], ["N", 0.3352, 0.5044, 0.5997], ["N", 0.5027, 0.8362, 0.5982], ["N", 0.5014, 0.3356, 0.5976], ["N", 0.6706, 0.6702, 0.5985], ["N", 0.8314, 0.0031, 0.5991], ["N", 0.6647, 0.168, 0.5986], ["N", 0.838, 0.5025, 0.6007], ["N", 0.0016, 0.8326, 0.5984], ["N", 0.0008, 0.3374, 0.5998], ["Ga", 0.1669, 0.6676, 0.5567], ["Ga", 0.3328, 0.9992, 0.5558], ["Ga", 0.1659, 0.1648, 0.5542], ["Ga", 0.3355, 0.5027, 0.5554], ["Ga", 0.5009, 0.834, 0.5558], ["Ga", 0.5005, 0.3335, 0.5554], ["Ga", 0.6684, 0.668, 0.556], ["Ga", 0.8326, 0.0002, 0.5562], ["Ga", 0.6659, 0.1666, 0.556], ["Ga", 0.8345, 0.5009, 0.5569], ["Ga", 0.0005, 0.8323, 0.5561], ["Ga", 0.9979, 0.3341, 0.5557], ["N", 0.0, 0.5, 0.5421], ["N", 0.1667, 0.8333, 0.5421], ["N", 0.0, 0.0, 0.5421], ["N", 0.1667, 0.3333, 0.5421], ["N", 0.3333, 0.6667, 0.5421], ["N", 0.3333, 0.1667, 0.5421], ["N", 0.5, 0.5, 0.5421], ["N", 0.6667, 0.8333, 0.5421], ["N", 0.5, 0.0, 0.5421], ["N", 0.6667, 0.3333, 0.5421], ["N", 0.8333, 0.6667, 0.5421], ["N", 0.8333, 0.1667, 0.5421], ["Ga", 0.0, 0.5, 0.4993], ["Ga", 0.1667, 0.8333, 0.4993], ["Ga", 0.0, 0.0, 0.4993], ["Ga", 0.1667, 0.3333, 0.4993], ["Ga", 0.3333, 0.6667, 0.4993], ["Ga", 0.3333, 0.1667, 0.4993], ["Ga", 0.5, 0.5, 0.4993], ["Ga", 0.6667, 0.8333, 0.4993], ["Ga", 0.5, 0.0, 0.4993], ["Ga", 0.6667, 0.3333, 0.4993], ["Ga", 0.8333, 0.6667, 0.4993], ["Ga", 0.8333, 0.1667, 0.4993], ["N", 0.1667, 0.6667, 0.4853], ["N", 0.3333, 1.0, 0.4853], ["N", 0.1667, 0.1667, 0.4853], ["N", 0.3333, 0.5, 0.4853], ["N", 0.5, 0.8333, 0.4853], ["N", 0.5, 0.3333, 0.4853], ["N", 0.6667, 0.6667, 0.4853], ["N", 0.8333, 1.0, 0.4853], ["N", 0.6667, 0.1667, 0.4853], ["N", 0.8333, 0.5, 0.4853], ["N", 0.0, 0.8333, 0.4853], ["N", 1.0, 0.3333, 0.4853], ["Ga", 0.1667, 0.6667, 0.4426], ["Ga", 0.3333, 1.0, 0.4426], ["Ga", 0.1667, 0.1667, 0.4426], ["Ga", 0.3333, 0.5, 0.4426], ["Ga", 0.5, 0.8333, 0.4426], ["Ga", 0.5, 0.3333, 0.4426], ["Ga", 0.6667, 0.6667, 0.4426], ["Ga", 0.8333, 1.0, 0.4426], ["Ga", 0.6667, 0.1667, 0.4426], ["Ga", 0.8333, 0.5, 0.4426], ["Ga", 0.0, 0.8333, 0.4426], ["Ga", 1.0, 0.3333, 0.4426], ["N", 0.0, 0.5, 0.4286], ["N", 0.1667, 0.8333, 0.4286], ["N", 0.0, 0.0, 0.4286], ["N", 0.1667, 0.3333, 0.4286], ["N", 0.3333, 0.6667, 0.4286], ["N", 0.3333, 0.1667, 0.4286], ["N", 0.5, 0.5, 0.4286], ["N", 0.6667, 0.8333, 0.4286], ["N", 0.5, 0.0, 0.4286], ["N", 0.6667, 0.3333, 0.4286], ["N", 0.8333, 0.6667, 0.4286], ["N", 0.8333, 0.1667, 0.4286], ["Ga", 0.0, 0.5, 0.3859], ["Ga", 0.1667, 0.8333, 0.3859], ["Ga", 0.0, 0.0, 0.3859], ["Ga", 0.1667, 0.3333, 0.3859], ["Ga", 0.3333, 0.6667, 0.3859], ["Ga", 0.3333, 0.1667, 0.3859], ["Ga", 0.5, 0.5, 0.3859], ["Ga", 0.6667, 0.8333, 0.3859], ["Ga", 0.5, 0.0, 0.3859], ["Ga", 0.6667, 0.3333, 0.3859], ["Ga", 0.8333, 0.6667, 0.3859], ["Ga", 0.8333, 0.1667, 0.3859], ["N", 0.1667, 0.6667, 0.3719], ["N", 0.3333, 1.0, 0.3719], ["N", 0.1667, 0.1667, 0.3719], ["N", 0.3333, 0.5, 0.3719], ["N", 0.5, 0.8333, 0.3719], ["N", 0.5, 0.3333, 0.3719], ["N", 0.6667, 0.6667, 0.3719], ["N", 0.8333, 1.0, 0.3719], ["N", 0.6667, 0.1667, 0.3719], ["N", 0.8333, 0.5, 0.3719], ["N", 0.0, 0.8333, 0.3719], ["N", 1.0, 0.3333, 0.3719], ["H", 0.3333, 1.0, 0.3496], ["H", 0.1667, 0.1667, 0.3496], ["H", 0.3333, 0.5, 0.3496], ["H", 0.5, 0.8333, 0.3496], ["H", 0.6667, 0.6667, 0.3496], ["H", 0.6667, 0.1667, 0.3496], ["H", 0.8333, 0.5, 0.3496], ["H", 0.0, 0.8333, 0.3496], ["H", 1.0, 0.3333, 0.3496], ["Ga", 0.9944, 0.501, 0.0015], ["Ga", 0.1701, 0.8314, 0.0007], ["Ga", 0.0106, 0.995, 0.995], ["Ga", 0.1517, 0.3204, 0.0013], ["Ga", 0.3295, 0.6612, 0.0025], ["Ga", 0.3342, 0.1694, 0.9986], ["Ga", 0.4991, 0.4991, 0.0018], ["Ga", 0.6626, 0.8289, 0.999], ["Ga", 0.5051, 0.9947, 0.9985], ["Ga", 0.6613, 0.3256, 0.0012], ["Ga", 0.8306, 0.6657, 1.0], ["Ga", 0.8554, 0.1712, 0.0005], ["N", 0.1647, 0.6646, 0.0152], ["N", 0.3398, 0.0026, 0.0117], ["N", 0.1654, 0.1604, 0.0136], ["N", 0.3251, 0.4897, 0.0131], ["N", 0.4988, 0.8294, 0.0145], ["N", 0.4981, 0.3309, 0.0149], ["N", 0.6649, 0.6669, 0.0148], ["N", 0.8377, 0.9937, 0.0107], ["N", 0.6759, 0.1624, 0.0119], ["N", 0.8252, 0.4962, 0.0143], ["N", 0.0023, 0.8319, 0.0137], ["N", 0.0004, 0.3416, 0.0169], ["Ga", 0.166, 0.6664, 0.0574], ["Ga", 0.3346, 0.0009, 0.0559], ["Ga", 0.1663, 0.1648, 0.0563], ["Ga", 0.332, 0.4981, 0.0567], ["Ga", 0.5006, 0.8334, 0.0569], ["Ga", 0.4995, 0.3327, 0.0571], ["Ga", 0.667, 0.6671, 0.057], ["Ga", 0.8344, 0.9984, 0.0555], ["Ga", 0.6682, 0.166, 0.0561], ["Ga", 0.8322, 0.4998, 0.0569], ["Ga", 0.0002, 0.834, 0.0563], ["Ga", 0.0001, 0.3347, 0.0582], ["N", 0.0, 0.5, 0.0707], ["N", 0.1667, 0.8333, 0.0707], ["N", 0.0, 0.0, 0.0707], ["N", 0.1667, 0.3333, 0.0707], ["N", 0.3333, 0.6667, 0.0707], ["N", 0.3333, 0.1667, 0.0707], ["N", 0.5, 0.5, 0.0707], ["N", 0.6667, 0.8333, 0.0707], ["N", 0.5, 0.0, 0.0707], ["N", 0.6667, 0.3333, 0.0707], ["N", 0.8333, 0.6667, 0.0707], ["N", 0.8333, 0.1667, 0.0707], ["Ga", 0.0, 0.5, 0.1134], ["Ga", 0.1667, 0.8333, 0.1134], ["Ga", 0.0, 0.0, 0.1134], ["Ga", 0.1667, 0.3333, 0.1134], ["Ga", 0.3333, 0.6667, 0.1134], ["Ga", 0.3333, 0.1667, 0.1134], ["Ga", 0.5, 0.5, 0.1134], ["Ga", 0.6667, 0.8333, 0.1134], ["Ga", 0.5, 0.0, 0.1134], ["Ga", 0.6667, 0.3333, 0.1134], ["Ga", 0.8333, 0.6667, 0.1134], ["Ga", 0.8333, 0.1667, 0.1134], ["N", 0.1667, 0.6667, 0.1274], ["N", 0.3333, 1.0, 0.1274], ["N", 0.1667, 0.1667, 0.1274], ["N", 0.3333, 0.5, 0.1274], ["N", 0.5, 0.8333, 0.1274], ["N", 0.5, 0.3333, 0.1274], ["N", 0.6667, 0.6667, 0.1274], ["N", 0.8333, 1.0, 0.1274], ["N", 0.6667, 0.1667, 0.1274], ["N", 0.8333, 0.5, 0.1274], ["N", 0.0, 0.8333, 0.1274], ["N", 1.0, 0.3333, 0.1274], ["Ga", 0.1667, 0.6667, 0.1702], ["Ga", 0.3333, 1.0, 0.1702], ["Ga", 0.1667, 0.1667, 0.1702], ["Ga", 0.3333, 0.5, 0.1702], ["Ga", 0.5, 0.8333, 0.1702], ["Ga", 0.5, 0.3333, 0.1702], ["Ga", 0.6667, 0.6667, 0.1702], ["Ga", 0.8333, 1.0, 0.1702], ["Ga", 0.6667, 0.1667, 0.1702], ["Ga", 0.8333, 0.5, 0.1702], ["Ga", 0.0, 0.8333, 0.1702], ["Ga", 1.0, 0.3333, 0.1702], ["N", 0.0, 0.5, 0.1841], ["N", 0.1667, 0.8333, 0.1841], ["N", 0.0, 0.0, 0.1841], ["N", 0.1667, 0.3333, 0.1841], ["N", 0.3333, 0.6667, 0.1841], ["N", 0.3333, 0.1667, 0.1841], ["N", 0.5, 0.5, 0.1841], ["N", 0.6667, 0.8333, 0.1841], ["N", 0.5, 0.0, 0.1841], ["N", 0.6667, 0.3333, 0.1841], ["N", 0.8333, 0.6667, 0.1841], ["N", 0.8333, 0.1667, 0.1841], ["Ga", 0.0, 0.5, 0.2269], ["Ga", 0.1667, 0.8333, 0.2269], ["Ga", 0.0, 0.0, 0.2269], ["Ga", 0.1667, 0.3333, 0.2269], ["Ga", 0.3333, 0.6667, 0.2269], ["Ga", 0.3333, 0.1667, 0.2269], ["Ga", 0.5, 0.5, 0.2269], ["Ga", 0.6667, 0.8333, 0.2269], ["Ga", 0.5, 0.0, 0.2269], ["Ga", 0.6667, 0.3333, 0.2269], ["Ga", 0.8333, 0.6667, 0.2269], ["Ga", 0.8333, 0.1667, 0.2269], ["N", 0.1667, 0.6667, 0.2409], ["N", 0.3333, 1.0, 0.2409], ["N", 0.1667, 0.1667, 0.2409], ["N", 0.3333, 0.5, 0.2409], ["N", 0.5, 0.8333, 0.2409], ["N", 0.5, 0.3333, 0.2409], ["N", 0.6667, 0.6667, 0.2409], ["N", 0.8333, 1.0, 0.2409], ["N", 0.6667, 0.1667, 0.2409], ["N", 0.8333, 0.5, 0.2409], ["N", 0.0, 0.8333, 0.2409], ["N", 1.0, 0.3333, 0.2409], ["H", 0.3333, 1.0, 0.2631], ["H", 0.1667, 0.1667, 0.2631], ["H", 0.3333, 0.5, 0.2631], ["H", 0.5, 0.8333, 0.2631], ["H", 0.6667, 0.6667, 0.2631], ["H", 0.6667, 0.1667, 0.2631], ["H", 0.8333, 0.5, 0.2631], ["H", 0.0, 0.8333, 0.2631], ["H", 1.0, 0.3333, 0.2631], ["O", 0.927, 0.0716, 0.6946], ["Al", 0.7621, 0.9875, 0.8955], ["Hf", 0.013, 0.6937, 0.6857], ["O", 0.037, 0.8735, 0.8732], ["O", 0.4697, 0.6486, 0.9132], ["Hf", 0.6707, 0.3145, 0.8112], ["O", 0.4811, 0.9896, 0.6526], ["Hf", 0.6022, 0.1375, 0.9301], ["O", 0.0369, 0.9246, 0.7705], ["N", 0.0221, 0.1126, 0.8206], ["O", 0.7051, 0.9793, 0.8123], ["O", 0.3381, 0.2159, 0.959], ["O", 0.3329, 0.9479, 0.8616], ["N", 0.0492, 0.9876, 0.9494], ["N", 0.1619, 0.3785, 0.8574], ["N", 0.7189, 0.1649, 0.7068], ["Hf", 0.5773, 0.1612, 0.6777], ["Al", 0.9512, 0.6005, 0.879], ["O", 0.8027, 0.6084, 0.8673], ["Al", 0.8822, 0.2011, 0.6867], ["O", 0.5224, 0.519, 0.6511], ["Al", 0.0484, 0.3582, 0.7397], ["Al", 0.0016, 0.5147, 0.7792], ["O", 0.3244, 0.5182, 0.6876], ["O", 0.8868, 0.7964, 0.8252], ["N", 0.7377, 0.8073, 0.8947], ["O", 0.6456, 0.3348, 0.6527], ["Al", 0.3386, 0.8367, 0.6744], ["O", 0.1551, 0.9059, 0.8152], ["Al", 0.0055, 0.8012, 0.9433], ["N", 0.3094, 0.3623, 0.7971], ["O", 0.1364, 0.4772, 0.9139], ["N", 0.0955, 0.4269, 0.7956], ["O", 0.3681, 0.0718, 0.6961], ["Al", 0.1525, 0.8445, 0.8515], ["Al", 0.4526, 0.3543, 0.7751], ["O", 0.112, 0.6857, 0.7666], ["O", 0.6595, 0.682, 0.7872], ["Al", 0.8472, 0.1113, 0.8305], ["O", 0.919, 0.4035, 0.7495], ["O", 0.812, 0.1887, 0.6522], ["N", 0.6421, 0.3939, 0.7723], ["Al", 0.0168, 0.9503, 0.8094], ["O", 0.3222, 0.6698, 0.9624], ["O", 0.8387, 0.0952, 0.9268], ["N", 0.9929, 0.6601, 0.9159], ["Al", 0.4319, 0.8869, 0.8811], ["N", 0.4951, 0.7768, 0.7598], ["O", 0.366, 0.6131, 0.813], ["Al", 0.2799, 0.5074, 0.7821], ["O", 0.5672, 0.3194, 0.7073], ["O", 0.4207, 0.1042, 0.9167], ["O", 0.5188, 0.5063, 0.9617], ["N", 0.1182, 0.2202, 0.9088], ["Al", 0.8547, 0.7905, 0.8664], ["O", 0.8357, 0.5318, 0.7039], ["Al", 0.4962, 0.6481, 0.6703], ["O", 0.6017, 0.9991, 0.8981], ["O", 0.1562, 0.8099, 0.9604], ["Al", 0.3121, 0.4242, 0.7201], ["O", 0.6242, 0.7984, 0.9584], ["Hf", 0.2504, 0.1296, 0.9186], ["Hf", 0.5927, 0.4362, 0.8756], ["Al", 0.8369, 0.5048, 0.9369], ["O", 0.4877, 0.7985, 0.8573], ["O", 0.4554, 0.8808, 0.7086], ["O", 0.9137, 0.4225, 0.8749], ["Hf", 0.628, 0.9868, 0.7359], ["Hf", 0.7135, 0.3215, 0.74], ["O", 0.3987, 0.3364, 0.9113], ["Al", 0.7285, 0.6386, 0.8182], ["O", 0.988, 0.9705, 0.6505], ["O", 0.5266, 0.9732, 0.9578], ["N", 0.6671, 0.4806, 0.9184], ["N", 0.6184, 0.1309, 0.7622], ["Al", 0.5088, 0.3592, 0.9435], ["O", 0.0361, 0.3585, 0.6997], ["Al", 0.0923, 0.1766, 0.862], ["Hf", 0.5638, 0.7861, 0.8115], ["Hf", 0.9505, 0.2947, 0.9014], ["O", 0.9028, 0.5113, 0.809], ["O", 0.652, 0.7175, 0.841], ["N", 0.0366, 0.2, 0.755], ["Hf", 0.8246, 0.8595, 0.6825], ["O", 0.296, 0.1777, 0.6483], ["Hf", 0.1581, 0.6499, 0.9356], ["Al", 0.3909, 0.1286, 0.8493], ["O", 0.8373, 0.6699, 0.6559], ["Al", 0.3286, 0.4545, 0.8341], ["O", 0.2582, 0.2479, 0.7091], ["O", 0.2488, 0.1489, 0.8659], ["Al", 0.4448, 0.0897, 0.7758], ["N", 0.6334, 0.6593, 0.6994], ["O", 0.6576, 0.8144, 0.6537], ["O", 0.5516, 0.2483, 0.8664], ["Al", 0.1628, 0.5275, 0.6829], ["O", 0.6108, 0.2885, 0.9613], ["N", 0.4477, 0.5023, 0.8658], ["Hf", 0.9782, 0.0148, 0.7363], ["O", 0.0456, 0.5337, 0.6556], ["N", 0.1819, 0.8529, 0.6561], ["O", 0.3426, 0.7927, 0.9131], ["Al", 0.108, 0.2524, 0.7925], ["Al", 0.1503, 0.854, 0.7781], ["O", 0.3694, 0.7058, 0.6538], ["O", 0.8324, 0.2626, 0.8243], ["Al", 0.5532, 0.6974, 0.8754], ["Hf", 0.6133, 0.6944, 0.7451], ["O", 0.6379, 0.4631, 0.8288], ["Hf", 0.6701, 0.5084, 0.6807], ["O", 0.4578, 0.4699, 0.7442], ["N", 0.7664, 0.9011, 0.7339], ["N", 0.0073, 0.8706, 0.7033], ["Hf", 0.2997, 0.7376, 0.7401], ["O", 0.0134, 0.2215, 0.9707], ["O", 0.3184, 0.9196, 0.7632], ["N", 0.89, 0.1218, 0.87], ["O", 0.3777, 0.1869, 0.7561], ["N", 0.233, 0.5135, 0.7431], ["Al", 0.4681, 0.7863, 0.9405], ["Al", 0.3872, 0.21, 0.7186], ["Hf", 0.6712, 0.6655, 0.9348], ["Hf", 0.2878, 0.4335, 0.8981], ["N", 0.4622, 0.1602, 0.8121], ["O", 0.9802, 0.5091, 0.9614], ["O", 0.0919, 0.6622, 0.853], ["N", 0.1909, 0.6924, 0.7009], ["Hf", 0.0163, 0.4456, 0.8358], ["Al", 0.999, 0.1176, 0.9401], ["O", 0.8008, 0.3151, 0.9241], ["Hf", 0.1736, 0.0211, 0.6734], ["N", 0.8338, 0.6745, 0.959]]}, "structure_after_r2scan": {"lattice_angstrom": [[9.567, 5.524, 0.0], [-9.567, 5.524, 0.0], [0.0, 0.0, 45.788]], "sites_fractional": [["Ga", 0.0069, 0.5045, 0.616], ["Ga", 0.1685, 0.8377, 0.6151], ["Ga", 0.9955, 0.9971, 0.6115], ["Ga", 0.1669, 0.3336, 0.6054], ["Ga", 0.3366, 0.6751, 0.6133], ["Ga", 0.3331, 0.169, 0.6113], ["Ga", 0.5035, 0.5002, 0.6118], ["Ga", 0.6666, 0.8344, 0.6135], ["Ga", 0.4974, 0.9994, 0.6122], ["Ga", 0.6663, 0.3334, 0.6129], ["Ga", 0.8354, 0.669, 0.614], ["Ga", 0.8339, 0.169, 0.6128], ["N", 0.1696, 0.671, 0.5995], ["N", 0.3329, 0.0015, 0.5981], ["N", 0.1624, 0.1652, 0.5973], ["N", 0.3351, 0.5042, 0.5996], ["N", 0.5029, 0.8363, 0.5984], ["N", 0.5012, 0.3349, 0.5979], ["N", 0.6703, 0.6693, 0.5986], ["N", 0.8311, 0.0011, 0.5987], ["N", 0.6651, 0.167, 0.599], ["N", 0.837, 0.5007, 0.6008], ["N", 0.0006, 0.8317, 0.5986], ["N", 0.0021, 0.3386, 0.5986], ["Ga", 0.1668, 0.6677, 0.557], ["Ga", 0.3328, 0.9991, 0.5562], ["Ga", 0.166, 0.1648, 0.5548], ["Ga", 0.3354, 0.5027, 0.5556], ["Ga", 0.501, 0.8343, 0.5561], ["Ga", 0.5006, 0.3334, 0.5558], ["Ga", 0.6685, 0.668, 0.5563], ["Ga", 0.8325, 0.9998, 0.5563], ["Ga", 0.6656, 0.1664, 0.5564], ["Ga", 0.8343, 0.5006, 0.5573], ["Ga", 0.0004, 0.8322, 0.5564], ["Ga", 0.9984, 0.3345, 0.5556], ["N", 0.0, 0.5, 0.5421], ["N", 0.1667, 0.8333, 0.5421], ["N", 0.0, 0.0, 0.5421], ["N", 0.1667, 0.3333, 0.5421], ["N", 0.3333, 0.6667, 0.5421], ["N", 0.3333, 0.1667, 0.5421], ["N", 0.5, 0.5, 0.5421], ["N", 0.6667, 0.8333, 0.5421], ["N", 0.5, 0.0, 0.5421], ["N", 0.6667, 0.3333, 0.5421], ["N", 0.8333, 0.6667, 0.5421], ["N", 0.8333, 0.1667, 0.5421], ["Ga", 0.0, 0.5, 0.4993], ["Ga", 0.1667, 0.8333, 0.4993], ["Ga", 0.0, 0.0, 0.4993], ["Ga", 0.1667, 0.3333, 0.4993], ["Ga", 0.3333, 0.6667, 0.4993], ["Ga", 0.3333, 0.1667, 0.4993], ["Ga", 0.5, 0.5, 0.4993], ["Ga", 0.6667, 0.8333, 0.4993], ["Ga", 0.5, 0.0, 0.4993], ["Ga", 0.6667, 0.3333, 0.4993], ["Ga", 0.8333, 0.6667, 0.4993], ["Ga", 0.8333, 0.1667, 0.4993], ["N", 0.1667, 0.6667, 0.4853], ["N", 0.3333, 1.0, 0.4853], ["N", 0.1667, 0.1667, 0.4853], ["N", 0.3333, 0.5, 0.4853], ["N", 0.5, 0.8333, 0.4853], ["N", 0.5, 0.3333, 0.4853], ["N", 0.6667, 0.6667, 0.4853], ["N", 0.8333, 1.0, 0.4853], ["N", 0.6667, 0.1667, 0.4853], ["N", 0.8333, 0.5, 0.4853], ["N", 0.0, 0.8333, 0.4853], ["N", 1.0, 0.3333, 0.4853], ["Ga", 0.1667, 0.6667, 0.4426], ["Ga", 0.3333, 1.0, 0.4426], ["Ga", 0.1667, 0.1667, 0.4426], ["Ga", 0.3333, 0.5, 0.4426], ["Ga", 0.5, 0.8333, 0.4426], ["Ga", 0.5, 0.3333, 0.4426], ["Ga", 0.6667, 0.6667, 0.4426], ["Ga", 0.8333, 1.0, 0.4426], ["Ga", 0.6667, 0.1667, 0.4426], ["Ga", 0.8333, 0.5, 0.4426], ["Ga", 0.0, 0.8333, 0.4426], ["Ga", 1.0, 0.3333, 0.4426], ["N", 0.0, 0.5, 0.4286], ["N", 0.1667, 0.8333, 0.4286], ["N", 0.0, 0.0, 0.4286], ["N", 0.1667, 0.3333, 0.4286], ["N", 0.3333, 0.6667, 0.4286], ["N", 0.3333, 0.1667, 0.4286], ["N", 0.5, 0.5, 0.4286], ["N", 0.6667, 0.8333, 0.4286], ["N", 0.5, 0.0, 0.4286], ["N", 0.6667, 0.3333, 0.4286], ["N", 0.8333, 0.6667, 0.4286], ["N", 0.8333, 0.1667, 0.4286], ["Ga", 0.0, 0.5, 0.3859], ["Ga", 0.1667, 0.8333, 0.3859], ["Ga", 0.0, 0.0, 0.3859], ["Ga", 0.1667, 0.3333, 0.3859], ["Ga", 0.3333, 0.6667, 0.3859], ["Ga", 0.3333, 0.1667, 0.3859], ["Ga", 0.5, 0.5, 0.3859], ["Ga", 0.6667, 0.8333, 0.3859], ["Ga", 0.5, 0.0, 0.3859], ["Ga", 0.6667, 0.3333, 0.3859], ["Ga", 0.8333, 0.6667, 0.3859], ["Ga", 0.8333, 0.1667, 0.3859], ["N", 0.1667, 0.6667, 0.3719], ["N", 0.3333, 1.0, 0.3719], ["N", 0.1667, 0.1667, 0.3719], ["N", 0.3333, 0.5, 0.3719], ["N", 0.5, 0.8333, 0.3719], ["N", 0.5, 0.3333, 0.3719], ["N", 0.6667, 0.6667, 0.3719], ["N", 0.8333, 1.0, 0.3719], ["N", 0.6667, 0.1667, 0.3719], ["N", 0.8333, 0.5, 0.3719], ["N", 0.0, 0.8333, 0.3719], ["N", 1.0, 0.3333, 0.3719], ["H", 0.3333, 1.0, 0.3496], ["H", 0.1667, 0.1667, 0.3496], ["H", 0.3333, 0.5, 0.3496], ["H", 0.5, 0.8333, 0.3496], ["H", 0.6667, 0.6667, 0.3496], ["H", 0.6667, 0.1667, 0.3496], ["H", 0.8333, 0.5, 0.3496], ["H", 0.0, 0.8333, 0.3496], ["H", 1.0, 0.3333, 0.3496], ["Ga", 0.9939, 0.5014, 0.0017], ["Ga", 0.1693, 0.832, 0.001], ["Ga", 0.01, 0.9954, 0.9948], ["Ga", 0.1512, 0.321, 0.0011], ["Ga", 0.3291, 0.6623, 0.0026], ["Ga", 0.3335, 0.1704, 0.9984], ["Ga", 0.4986, 0.4994, 0.0016], ["Ga", 0.6616, 0.8293, 0.9992], ["Ga", 0.5045, 0.9956, 0.9987], ["Ga", 0.661, 0.3268, 0.0013], ["Ga", 0.8299, 0.6666, 0.0002], ["Ga", 0.8551, 0.172, 0.0003], ["N", 0.1643, 0.6652, 0.0154], ["N", 0.3394, 0.0036, 0.0119], ["N", 0.1651, 0.1612, 0.0137], ["N", 0.3251, 0.4907, 0.0131], ["N", 0.4983, 0.8303, 0.0148], ["N", 0.4974, 0.3315, 0.015], ["N", 0.6638, 0.6672, 0.0149], ["N", 0.837, 0.9945, 0.011], ["N", 0.6756, 0.1633, 0.012], ["N", 0.8249, 0.497, 0.0145], ["N", 0.002, 0.8325, 0.014], ["N", 0.0001, 0.3418, 0.017], ["Ga", 0.1659, 0.6665, 0.0573], ["Ga", 0.3345, 0.0011, 0.0557], ["Ga", 0.1661, 0.1648, 0.0562], ["Ga", 0.3318, 0.498, 0.0565], ["Ga", 0.5005, 0.8336, 0.0569], ["Ga", 0.4992, 0.3328, 0.057], ["Ga", 0.6668, 0.6671, 0.0569], ["Ga", 0.8345, 0.9984, 0.0553], ["Ga", 0.6684, 0.166, 0.0559], ["Ga", 0.8321, 0.4999, 0.0568], ["Ga", 0.0001, 0.8341, 0.0562], ["Ga", 0.0, 0.3348, 0.0582], ["N", 0.0, 0.5, 0.0707], ["N", 0.1667, 0.8333, 0.0707], ["N", 0.0, 0.0, 0.0707], ["N", 0.1667, 0.3333, 0.0707], ["N", 0.3333, 0.6667, 0.0707], ["N", 0.3333, 0.1667, 0.0707], ["N", 0.5, 0.5, 0.0707], ["N", 0.6667, 0.8333, 0.0707], ["N", 0.5, 0.0, 0.0707], ["N", 0.6667, 0.3333, 0.0707], ["N", 0.8333, 0.6667, 0.0707], ["N", 0.8333, 0.1667, 0.0707], ["Ga", 0.0, 0.5, 0.1134], ["Ga", 0.1667, 0.8333, 0.1134], ["Ga", 0.0, 0.0, 0.1134], ["Ga", 0.1667, 0.3333, 0.1134], ["Ga", 0.3333, 0.6667, 0.1134], ["Ga", 0.3333, 0.1667, 0.1134], ["Ga", 0.5, 0.5, 0.1134], ["Ga", 0.6667, 0.8333, 0.1134], ["Ga", 0.5, 0.0, 0.1134], ["Ga", 0.6667, 0.3333, 0.1134], ["Ga", 0.8333, 0.6667, 0.1134], ["Ga", 0.8333, 0.1667, 0.1134], ["N", 0.1667, 0.6667, 0.1274], ["N", 0.3333, 1.0, 0.1274], ["N", 0.1667, 0.1667, 0.1274], ["N", 0.3333, 0.5, 0.1274], ["N", 0.5, 0.8333, 0.1274], ["N", 0.5, 0.3333, 0.1274], ["N", 0.6667, 0.6667, 0.1274], ["N", 0.8333, 1.0, 0.1274], ["N", 0.6667, 0.1667, 0.1274], ["N", 0.8333, 0.5, 0.1274], ["N", 0.0, 0.8333, 0.1274], ["N", 1.0, 0.3333, 0.1274], ["Ga", 0.1667, 0.6667, 0.1702], ["Ga", 0.3333, 1.0, 0.1702], ["Ga", 0.1667, 0.1667, 0.1702], ["Ga", 0.3333, 0.5, 0.1702], ["Ga", 0.5, 0.8333, 0.1702], ["Ga", 0.5, 0.3333, 0.1702], ["Ga", 0.6667, 0.6667, 0.1702], ["Ga", 0.8333, 1.0, 0.1702], ["Ga", 0.6667, 0.1667, 0.1702], ["Ga", 0.8333, 0.5, 0.1702], ["Ga", 0.0, 0.8333, 0.1702], ["Ga", 1.0, 0.3333, 0.1702], ["N", 0.0, 0.5, 0.1841], ["N", 0.1667, 0.8333, 0.1841], ["N", 0.0, 0.0, 0.1841], ["N", 0.1667, 0.3333, 0.1841], ["N", 0.3333, 0.6667, 0.1841], ["N", 0.3333, 0.1667, 0.1841], ["N", 0.5, 0.5, 0.1841], ["N", 0.6667, 0.8333, 0.1841], ["N", 0.5, 0.0, 0.1841], ["N", 0.6667, 0.3333, 0.1841], ["N", 0.8333, 0.6667, 0.1841], ["N", 0.8333, 0.1667, 0.1841], ["Ga", 0.0, 0.5, 0.2269], ["Ga", 0.1667, 0.8333, 0.2269], ["Ga", 0.0, 0.0, 0.2269], ["Ga", 0.1667, 0.3333, 0.2269], ["Ga", 0.3333, 0.6667, 0.2269], ["Ga", 0.3333, 0.1667, 0.2269], ["Ga", 0.5, 0.5, 0.2269], ["Ga", 0.6667, 0.8333, 0.2269], ["Ga", 0.5, 0.0, 0.2269], ["Ga", 0.6667, 0.3333, 0.2269], ["Ga", 0.8333, 0.6667, 0.2269], ["Ga", 0.8333, 0.1667, 0.2269], ["N", 0.1667, 0.6667, 0.2409], ["N", 0.3333, 1.0, 0.2409], ["N", 0.1667, 0.1667, 0.2409], ["N", 0.3333, 0.5, 0.2409], ["N", 0.5, 0.8333, 0.2409], ["N", 0.5, 0.3333, 0.2409], ["N", 0.6667, 0.6667, 0.2409], ["N", 0.8333, 1.0, 0.2409], ["N", 0.6667, 0.1667, 0.2409], ["N", 0.8333, 0.5, 0.2409], ["N", 0.0, 0.8333, 0.2409], ["N", 1.0, 0.3333, 0.2409], ["H", 0.3333, 1.0, 0.2631], ["H", 0.1667, 0.1667, 0.2631], ["H", 0.3333, 0.5, 0.2631], ["H", 0.5, 0.8333, 0.2631], ["H", 0.6667, 0.6667, 0.2631], ["H", 0.6667, 0.1667, 0.2631], ["H", 0.8333, 0.5, 0.2631], ["H", 0.0, 0.8333, 0.2631], ["H", 1.0, 0.3333, 0.2631], ["O", 0.928, 0.0751, 0.6956], ["Al", 0.7606, 0.9902, 0.8958], ["Hf", 0.0057, 0.6892, 0.6864], ["O", 0.0413, 0.8808, 0.8753], ["O", 0.4676, 0.6523, 0.9137], ["Hf", 0.6676, 0.3189, 0.8134], ["O", 0.4756, 0.99, 0.653], ["Hf", 0.6043, 0.1407, 0.9305], ["O", 0.0318, 0.9263, 0.7714], ["N", 0.0208, 0.1174, 0.8216], ["O", 0.7015, 0.9829, 0.8138], ["O", 0.3365, 0.2155, 0.959], ["O", 0.3326, 0.9543, 0.8627], ["N", 0.0441, 0.987, 0.9504], ["N", 0.1603, 0.3823, 0.8584], ["N", 0.7102, 0.1636, 0.7044], ["Hf", 0.5558, 0.1576, 0.6793], ["Al", 0.9507, 0.6034, 0.8797], ["O", 0.8038, 0.615, 0.8686], ["Al", 0.8808, 0.203, 0.6868], ["O", 0.5174, 0.5179, 0.6513], ["Al", 0.0428, 0.3589, 0.7409], ["Al", 0.9964, 0.516, 0.7797], ["O", 0.3213, 0.5209, 0.6884], ["O", 0.8835, 0.8055, 0.8276], ["N", 0.7347, 0.8089, 0.8948], ["O", 0.6394, 0.3294, 0.6533], ["Al", 0.3322, 0.8305, 0.6744], ["O", 0.1499, 0.9066, 0.8161], ["Al", 0.0032, 0.8019, 0.9438], ["N", 0.3075, 0.3675, 0.7981], ["O", 0.1354, 0.4782, 0.9152], ["N", 0.0905, 0.4279, 0.7962], ["O", 0.3533, 0.0685, 0.6989], ["Al", 0.1529, 0.85, 0.8524], ["Al", 0.4494, 0.3584, 0.7758], ["O", 0.1067, 0.687, 0.767], ["O", 0.6618, 0.6912, 0.7872], ["Al", 0.8452, 0.1152, 0.8314], ["O", 0.9117, 0.4023, 0.7505], ["O", 0.8436, 0.1997, 0.6507], ["N", 0.6378, 0.3926, 0.7733], ["Al", 0.0142, 0.9548, 0.8102], ["O", 0.3208, 0.6728, 0.9629], ["O", 0.8363, 0.096, 0.9276], ["N", 0.9916, 0.6622, 0.9167], ["Al", 0.4302, 0.8911, 0.8818], ["N", 0.4932, 0.7805, 0.7596], ["O", 0.3602, 0.6181, 0.8137], ["Al", 0.2753, 0.5105, 0.7829], ["O", 0.5559, 0.3194, 0.708], ["O", 0.4284, 0.1175, 0.9168], ["O", 0.5162, 0.5046, 0.9617], ["N", 0.1173, 0.2214, 0.9093], ["Al", 0.8598, 0.7977, 0.8682], ["O", 0.8273, 0.5281, 0.705], ["Al", 0.4934, 0.648, 0.6707], ["O", 0.6001, 0.0009, 0.8988], ["O", 0.1536, 0.8106, 0.961], ["Al", 0.3094, 0.43, 0.7213], ["O", 0.6204, 0.7966, 0.9591], ["Hf", 0.2494, 0.1337, 0.9174], ["Hf", 0.5923, 0.4427, 0.8756], ["Al", 0.8347, 0.5057, 0.9374], ["O", 0.4813, 0.8013, 0.858], ["O", 0.4475, 0.8807, 0.7081], ["O", 0.9148, 0.4267, 0.8757], ["Hf", 0.6226, 0.9877, 0.7342], ["Hf", 0.7075, 0.324, 0.7402], ["O", 0.3974, 0.3396, 0.9113], ["Al", 0.726, 0.6491, 0.8188], ["O", 0.9853, 0.9715, 0.6509], ["O", 0.5258, 0.9752, 0.9584], ["N", 0.6652, 0.4805, 0.9186], ["N", 0.6108, 0.1286, 0.7602], ["Al", 0.5068, 0.3573, 0.9432], ["O", 0.0308, 0.3593, 0.7011], ["Al", 0.0914, 0.1811, 0.8622], ["Hf", 0.5585, 0.7909, 0.8106], ["Hf", 0.95, 0.2975, 0.9017], ["O", 0.9026, 0.517, 0.81], ["O", 0.6401, 0.7176, 0.8403], ["N", 0.0287, 0.2004, 0.7565], ["Hf", 0.8199, 0.8612, 0.684], ["O", 0.3035, 0.1716, 0.6496], ["Hf", 0.1569, 0.6514, 0.9358], ["Al", 0.3922, 0.133, 0.8496], ["O", 0.8335, 0.6621, 0.6558], ["Al", 0.3263, 0.4602, 0.8348], ["O", 0.2507, 0.2529, 0.7109], ["O", 0.2513, 0.1549, 0.8664], ["Al", 0.4427, 0.0923, 0.7759], ["N", 0.6298, 0.6582, 0.6995], ["O", 0.6569, 0.8147, 0.6539], ["O", 0.5571, 0.2575, 0.8651], ["Al", 0.1564, 0.5242, 0.6839], ["O", 0.6114, 0.2909, 0.9619], ["N", 0.4451, 0.5064, 0.8664], ["Hf", 0.976, 0.0204, 0.7369], ["O", 0.046, 0.5308, 0.6554], ["N", 0.178, 0.8497, 0.6565], ["O", 0.3406, 0.7973, 0.9138], ["Al", 0.1053, 0.256, 0.7934], ["Al", 0.1455, 0.8554, 0.7788], ["O", 0.3702, 0.7068, 0.6536], ["O", 0.8295, 0.267, 0.8259], ["Al", 0.5498, 0.7018, 0.875], ["Hf", 0.6111, 0.6964, 0.7453], ["O", 0.6393, 0.4732, 0.8292], ["Hf", 0.6646, 0.5062, 0.6808], ["O", 0.4548, 0.4738, 0.7452], ["N", 0.7633, 0.9006, 0.7328], ["N", 0.0015, 0.8653, 0.7034], ["Hf", 0.2939, 0.7389, 0.7406], ["O", 0.0133, 0.2233, 0.9708], ["O", 0.3137, 0.9207, 0.7643], ["N", 0.8895, 0.1244, 0.8709], ["O", 0.3712, 0.1893, 0.7576], ["N", 0.2279, 0.5158, 0.744], ["Al", 0.4664, 0.7878, 0.9406], ["Al", 0.3765, 0.2115, 0.7202], ["Hf", 0.6684, 0.665, 0.9348], ["Hf", 0.2867, 0.4368, 0.8986], ["N", 0.4627, 0.1594, 0.8126], ["O", 0.9787, 0.5102, 0.962], ["O", 0.0928, 0.6679, 0.8541], ["N", 0.185, 0.6897, 0.7012], ["Hf", 0.0165, 0.4522, 0.8363], ["Al", 0.9976, 0.1185, 0.9403], ["O", 0.8015, 0.3178, 0.9248], ["Hf", 0.1668, 0.0153, 0.674], ["N", 0.8308, 0.6745, 0.9593]]}, "definitions": "The barrier for holes is the channel's valence edge less the insulator's, and that for electrons is the insulator's conduction edge less the channel's. By our own rule, the glass's valence edge passes over one filled level for every 20 anions, which in oxides usually puts it 0.2 to 0.7 eV under the highest, and with nitrogen can put it further. Its conduction edge passes over up to as many empty levels that are spread over fewer than ten atoms.", "run_times": ["r²SCAN and HSE06 on the channel's crystal (4 atoms): 11 s on 16 vCPUs (Intel Xeon).", "melt, quench and vibrations of the glass with PET-MAD, 6 runs (119 atoms): 1,977 to 2,906 s each on 4 vCPUs (AMD EPYC).", "r²SCAN relaxation of the glass in the DFT code, 6 runs (119 atoms): 274 to 944 s each on 16 vCPUs (Intel Xeon).", "levels of the glass in the DFT code, once with HSE06 and twice with dielectric-dependent PBE0, 6 runs (119 atoms): 588 to 888 s each on 16 vCPUs (Intel Xeon).", "melt and quench of the insulator on the channel with PET-MAD, 10 runs (300 atoms): 1,550 to 3,020 s each on 16 vCPUs (AMD EPYC).", "r²SCAN relaxation of the stack in the DFT code, 10 runs (390 atoms): 512 to 1,685 s each on 16 vCPUs (Intel Xeon)."]}